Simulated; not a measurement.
{"formula": "Ca2MgSi2O7", "space_group": "P-42_1m", "property": "relaxed structure and ground state", "method": {"name": "BLYP", "program": "dft", "in_general": "The crystal is relaxed with density functional theory in a plane-wave PAW code, using BLYP, a GGA functional, with spin. DFT starts from a learned potential's guess (PET-MAD or PET-OMat) where that lies near the starting structure, and from the starting structure too where the guess goes far. A few collinear magnetic orders are tried wherever a moment survives, and the relaxation keeps the starting symmetry unless such an order lowers it. All this is at 0 K, for perfectly ordered crystals, without zero-point energy, spin–orbit coupling, a Hubbard U or long-range dispersion forces."}, "values": {"volume_Å3_per_atom": 13.43, "density_g_per_cm3": 2.81, "formation_energy_eV_per_atom": -3.098, "band_gap_eV": 4.54, "least_direct_gap_eV": 4.99, "magnetic_order": "none"}, "structure": {"cell": {"a": 7.951, "c": 5.096}, "sites": [["Ca", "4e", 0.1716, 0.6716, 0.499], ["Mg", "2a", 0, 0, 0], ["Si", "4e", 0.3594, 0.8594, 0.0683], ["O", "2c", 0, 0.5, 0.8158], ["O", "4e", 0.3566, 0.8566, 0.7512], ["O", "8f", 0.0823, 0.1853, 0.7844]], "relaxed_in": "BLYP", "starting_structure": "a calculated one from the Materials Project", "before_relaxation": {"space_group": "P-42_1m", "cell": {"a": 7.908, "c": 5.053}, "sites": [["Ca", "4e", 0.1699, 0.6699, 0.4973], ["Mg", "2a", 0, 0, 0], ["Si", "4e", 0.3591, 0.8591, 0.0693], ["O", "2c", 0, 0.5, 0.8135], ["O", "4e", 0.3573, 0.8573, 0.7495], ["O", "8f", 0.082, 0.1848, 0.7809]]}}, "notes_on_the_results": {"notes": ["Relaxed Ca₂MgSi₂O₇: space group P-42_1m, 24 atoms in the primitive cell, 13.43 Å³ per atom, 2.81 g/cm³", "Neighbours: Ca has 8 O at 2.43 to 2.82 Å. Mg has 4 O at 1.95 Å [MgO₄ tetrahedron]. Si has 4 O (1 at 1.62, 2 at 1.64 and 1 at 1.69 Å) [SiO₄ tetrahedron, angles 102 to 117°]. O1 has 2 Si at 1.69 Å (139° apart) and 2 Ca at 2.52 Å. O2 has 1 Si at 1.62 Å and 3 Ca (1 at 2.45 and 2 at 2.82 Å). O3 has 1 Si at 1.64 Å, 1 Mg at 1.95 Å and 2 Ca at 2.43 and 2.74 Å. The shortest Ca–Si distance is 3.05 Å, Mg–Si 3.09 Å, Si–Si 3.16 Å, Ca–Ca 3.86 Å and Ca–Mg 3.89 Å.", "Formation energy: −3.098 eV per atom, from fcc Ca (space group Fm-3m), hcp Mg (space group P6_3/mmc), Si (space group Fd-3m) and O₂ molecules.", "Magnetism: no moments survive from a start with parallel spins.", "Band gap (BLYP): 4.54 eV, indirect, from Z to Γ. The least direct gap is 4.99 eV, at Γ."]}, "run_times": {"this_calculation": ["The learned potential PET-MAD, first guess at the structure, which DFT may not use (24 atoms): 12 s on 4 vCPUs (Intel Xeon).", "BLYP single point, 2 runs (24 atoms): 16 s (128 k-points) and 33 s (45 k-points, spin-polarised) on 4 vCPUs.", "BLYP relaxation (24 atoms, 45 k-points, 10 steps): 1.8 min on 4 vCPUs (Intel Xeon).", "BLYP single point with band energies, 2 runs (24 atoms, 24 k-points): 18 s (bands at 13 k-points) and 27 s (bands at 38 k-points) on 4 vCPUs.", "Together these used 14 vCPU-minutes."]}}